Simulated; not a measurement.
{"formula": "CaYAu2", "space_group": "Amm2", "property": "Bader charges", "method": {"name": "r²SCAN, with Bader's analysis of the density", "program": "our DFT code", "known_error": "In our tests on over 100 crystals, our DFT code's and VASP's mean charges of an element differed by 0.01 e in the median, and by about 0.3 e at most, in perchlorates, where our DFT code's match a calculation with all the electrons."}, "notes": ["Sites are numbered by element in the order of the structure's list, and are given only where an element's atoms differ by 0.05 e or more.", "A Bader charge is not an oxidation state: in a salt it's usually smaller, and in an alloy it also counts how the atoms share the space.", "Our own script averages the atoms' charges, and gives any maximum of the density on a bond between two like atoms of a non-metal or metalloid to those atoms.", "Electrons between the atoms, as in an electride, count as an atom's unless the density has a maximum there.", "The values leave out spin–orbit coupling."], "values": {"mean_charges_e": {"Ca": 1.39, "Y": 1.72, "Au": -1.56}, "charges_of_unlike_sites_e": {"Au1": -1.59, "Au2": -1.52}, "mean_basin_volumes_Å3": {"Ca": 13.8, "Y": 16.9, "Au": 33.2}}, "structure": {"cell": {"a": 4.677, "b": 3.803, "c": 10.907}, "sites": [["Ca", "2a", 0, 0, 0], ["Y", "2b", 0.5, 0, 0.2749], ["Au", "2a", 0, 0, 0.7261], ["Au", "2b", 0.5, 0, 0.5541]], "relaxed_in": "r²SCAN", "starting_structure": "a calculated one from the Open Quantum Materials Database"}, "ground_state": {"method": "r²SCAN", "program": "our DFT code", "energy_above_hull_meV_per_atom": 23, "magnetic_order": "none"}, "run_times": {"this_property": ["Our DFT code, r²SCAN single point with Bader charges (4 atoms, 2,160 k-points): 42 s on 4 vCPUs (AMD EPYC)."]}}